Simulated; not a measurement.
{"formula": "Y3Rh3In2Sn", "space_group": "Amm2", "property": "Bader charges", "method": {"name": "r²SCAN, with Bader's analysis of the density", "program": "our DFT code", "known_error": "In our tests on over 100 crystals, our DFT code's and VASP's mean charges of an element differed by 0.01 e in the median, and by about 0.3 e at most, in perchlorates, where our DFT code's match a calculation with all the electrons."}, "notes": ["Sites are numbered by element in the order of the structure's list, and are given only where an element's atoms differ by 0.05 e or more.", "A Bader charge is not an oxidation state: in a salt it's usually smaller, and in an alloy it also counts how the atoms share the space.", "Our own script averages the atoms' charges, and gives any maximum of the density on a bond between two like atoms of a non-metal or metalloid to those atoms.", "Electrons between the atoms, as in an electride, count as an atom's unless the density has a maximum there.", "The values leave out spin–orbit coupling."], "structure": {"cell": {"a": 3.895, "b": 13, "c": 7.497}, "sites": [["Y", "2a", 0, 0, 0], ["Y", "4d", 0, 0.2029, 0.3863], ["Rh", "2a", 0, 0, 0.5854], ["Rh", "4e", 0.5, 0.1644, 0.0948], ["In", "4e", 0.5, 0.1287, 0.7203], ["Sn", "2b", 0.5, 0, 0.3362]], "relaxed_in": "r²SCAN", "starting_structure": "a calculated one from the Open Quantum Materials Database"}, "values": {"mean_charges_e": {"Y": 1.67, "Rh": -1.52, "In": -0.12, "Sn": -0.19}, "charges_of_unlike_sites_e": {"Rh1": -1.31, "Rh2": -1.63}, "mean_basin_volumes_Å3": {"Y": 15.5, "Rh": 25.1, "In": 22.4, "Sn": 23.2}}, "ground_state": {"method": "r²SCAN", "program": "our DFT code", "energy_above_hull_meV_per_atom": 7, "magnetic_order": "none"}, "run_times": {"this_property": ["Our DFT code, r²SCAN single point with Bader charges (9 atoms, 480 k-points): 47 s on 4 vCPUs (AMD EPYC)."]}}